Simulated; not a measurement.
{"formula": "Sc4Co3Ir", "space_group": "Pmmm", "property": "orbital make-up of the electronic states", "method": {"name": "r²SCAN, with Löwdin's projections of the states", "program": "our DFT code", "known_error": "In our tests on 61 crystals, our DFT code and VASP agreed within 0.05 eV on a centre and 1 point on a share nine times in ten, but another choice of orbitals often changes a share by 10 to 60% of itself, and typically moves a centre by 0.1 eV, or by 0.3 for an early metal's d and 0.7 for a metal's p."}, "notes": ["Our DFT code projects the states on free atoms' orbitals, made orthogonal by Löwdin's method, and our own script averages over energy, so counts and shares are approximate.", "A shell's centre is the mean energy of the middle 80% of its filled states, over all its element's atoms, and its marks are the means around their 10% and 90% points. Its count includes its share of the bonds, so a formally empty shell has one too.", "Energies are from the Fermi level, and states are counted down to −12 eV, or −17 for Sc 3d. A shell may have gaps between its marks, so its centre is a mean and needn't be a level. Weight in a distant band can pull a mark far out, and the centre too.", "Densities of states are of both spins, and are converged to about 5%, except beside narrow peaks and in dips. Those at the Fermi level are averaged over about 0.1 eV, so beside a steep edge they take in its tail.", "The rest of the states lies in shells that aren't named, such as most elements' outer s, or in no orbital, as between the atoms. Most metals' empty p shells aren't projected on, so their neighbours' counts and shares take in part of that weight.", "The d shell of Sc is wide enough to take in part of the neighbours' states, so its weight in the filled states and at the Fermi level can be too high.", "These states are calculated without spin–orbit coupling, which would split Ir 5d.", "The remaining notes are on the crystal's structure and ground state.", "r²SCAN puts the magnetic metals Cr, Fe and Co too low in energy beside many of their compounds, so one that has been made can seem unstable, most of all where that element is among its competing phases.", "r²SCAN can give a metal moments that are too large, or that the real one lacks, and can choose the wrong order."], "caution": "The crystal's structure or ground state is in some doubt; see the notes after the results.", "values": {"filled_shells": {"Sc 3d": {"electrons_per_atom": 2.0, "centre_eV": -2.03, "lower_mark_eV": -3.9, "upper_mark_eV": -0.7}, "Co 3d": {"electrons_per_atom": 7.9, "centre_eV": -1.81, "lower_mark_eV": -3.0, "upper_mark_eV": -0.9}, "Ir 5d": {"electrons_per_atom": 8.1, "centre_eV": -2.97, "lower_mark_eV": -4.1, "upper_mark_eV": -1.6}}, "states_at_the_fermi_level_per_eV_per_atom": 0.25, "mean_states_per_eV_per_atom_in_ranges_from_the_fermi_level": {"−1.5 to 0 eV": 1.22, "−0.3 to 0 eV": 0.24, "0 to 0.3 eV": 0.34, "0 to 1.5 eV": 0.55}, "shares_at_the_fermi_level_percent": {"Sc 3d": 40, "Co 3d": 19, "Ir 5d": 3, "the rest": 38}, "states_at_the_fermi_level_per_eV_per_atom_of_its_element": {"Sc 3d": 0.2, "Co 3d": 0.13, "Ir 5d": 0.064}}, "structure": {"cell": {"a": 3.169, "b": 4.47, "c": 8.941}, "sites": [["Sc", "1a", 0, 0, 0], ["Sc", "1c", 0, 0, 0.5], ["Sc", "2r", 0, 0.5, 0.2462], ["Co", "1f", 0.5, 0.5, 0], ["Co", "2s", 0.5, 0, 0.2487], ["Ir", "1h", 0.5, 0.5, 0.5]], "relaxed_in": "r²SCAN", "starting_structure": "a calculated one from the Alexandria database"}, "ground_state": {"method": "r²SCAN", "program": "our DFT code", "energy_above_hull_meV_per_atom": 12, "magnetic_order": "antiferromagnetic"}, "notes_on_the_results": {"notes": ["Within 1.5 eV of the Fermi level the density of states, per eV and atom and averaged over about 0.1 eV, is highest (2.27) at −1.00 eV. Within 1.5 eV of the Fermi level it is lowest (0.24) at −0.25 eV.", "The remaining notes are on the crystal's structure and ground state.", "In its magnetic order, a distortion strains the crystal by up to 1.0% and shifts atoms by up to 0.02 Å, which is averaged out in the structure that is given."]}, "run_times": {"this_property": ["Our DFT code, r²SCAN single point with density of states (16 atoms, 176 k-points, 1,344-point k-mesh for the density of states, spin-polarised): 2.2 min on 16 vCPUs (AMD EPYC)."]}}